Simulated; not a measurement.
{"formula": "K2Mg2AsP", "space_group": "P4mm", "property": "point defect", "of": {"defect": "Co on Mg's site"}, "method": {"name": "HSE06 supercell at one k-point, with the atoms held where r²SCAN+rVV10 left them after a search in PBEsol, and corrected for its size", "program": "VASP 6.6.1, with our DFT code for the band gap and the permittivities, and pydefect 0.10.1 for the correction", "known_error": "Twelve levels of V to Ni in five semiconductors, none an oxide or halide, lay 0.2 eV too near the valence band on average and up to 0.75."}, "notes": ["Charges from +3 to −3 were calculated, in a supercell of 48 atoms whose images lie 11.8 Å apart. There, at one mean-value k-point, away from Γ, VASP relaxed 38 defect structures with PBEsol, and then, with r²SCAN+rVV10, the best at each charge that the defect held. A relaxation stops, often at its first step in the second functional, once it is predicted to gain under 4 meV more in the first or 8 meV in the second, and that gain is counted. One that runs out of steps may have up to 50 meV left. The size correction (after Kumagai and Oba) uses a static permittivity of 8.2 to 11.2 by axis.", "VASP then ran HSE06 on four of the defect's structures and on the perfect cell, with the atoms held. Those are the states that were stable in r²SCAN or might become so, with any other spin that lay lowest in PBEsol but that neither of the two could hold, and the hybrid hasn't tested any other charge. The valence-band top is the perfect cell's highest level, moved by r²SCAN's step from its k-point to the true top, and the gap of 2.3 eV is HSE06's by our DFT code.", "Where Co has a partly filled d or f shell, its levels are less sure, since its structures and spins come from semilocal functionals, and a hybrid too can misplace such a shell.", "Only the nearest neighbours are listed, so longer bonds may be left out.", "The remaining notes are on the crystal's structure and ground state.", "The gap in r²SCAN+rVV10 is typically 20 to 30% too narrow, by our tests."], "caution": "Some of these results are doubtful; see the notes after them.", "structure": {"cell": {"a": 4.481, "c": 7.607}, "sites": [["K", "1a", 0, 0, 0], ["K", "1b", 0.5, 0.5, 0.2791], ["Mg", "2c", 0.5, 0, 0.645], ["As", "1a", 0, 0, 0.4495], ["P", "1b", 0.5, 0.5, 0.8278]], "relaxed_in": "r²SCAN+rVV10", "starting_structure": "a calculated one from the Open Quantum Materials Database"}, "values": {"host_band_gap_eV": 2.27, "stable_charges": [0, -1], "transition_levels": [{"charges": "0/-1", "above_valence_band_eV": 1.8, "below_conduction_band_eV": 0.47}]}, "ground_state": {"method": "r²SCAN+rVV10", "program": "our DFT code", "energy_above_hull_meV_per_atom": 2, "magnetic_order": "none"}, "notes_on_the_results": {"notes": ["As the Fermi level rises through the gap, the defect's charge goes from 0 to −1. (0/−1) lies 1.80 eV above the valence-band top and 0.47 eV below the conduction-band bottom. No positive state was found to be stable in the gap (though the crossing (+1/0) lies only 0.04 eV inside the valence band).", "Counting from the valence-band top, the study from r²SCAN+rVV10's energies, in the same gap, has (+1/0) at 0.31 eV; (0/−1) at 1.71 eV.", "At a charge of 0, with three unpaired electrons and 94% of the atoms' spin on one Co, it has 2 P at 2.49 Å, 2 As at 2.63 Å and 4 Mg at 3.13 Å, where Mg had 2 P at 2.64 Å, 2 As at 2.69 Å and 4 Mg at 3.17 Å. At a charge of −1, with two unpaired electrons and 98% of the atoms' spin on one Co, it has 2 P at 2.51 Å, 2 As at 2.78 Å and 4 Mg at 3.07 Å, where Mg had 2 P at 2.64 Å, 2 As at 2.69 Å and 4 Mg at 3.17 Å.", "In r²SCAN another spin lay about as low at a charge of +1. The hybrid may not have been run with that spin, so such a charge may be more stable than it seems here."]}, "run_times": {"this_property": ["Our DFT code, r²SCAN single point, 2 runs (6 atoms): 7 s (75 k-points) and 12 s (294 k-points) on 4 vCPUs (Intel Xeon).", "Our DFT code, r²SCAN single point with band energies, 3 runs (6 atoms): from 5 s (128 k-points, bands at 4 k-points) to 18 s (75 k-points, bands at 64 k-points) on 4 vCPUs, summing to 29 s.", "Our DFT code, HSE06 single point with band energies (6 atoms, 75 k-points, bands at 2 k-points): 14 s on 16 vCPUs (AMD EPYC).", "Our DFT code, r²SCAN DFPT Γ-point phonons, permittivity and Born charges with their ground state (6 atoms, 100 k-points, further k-points of its own for the field's response): 39 s on 4 vCPUs (AMD EPYC).", "pydefect, finite-size charge corrections, 47 runs: 2 to 3 s each on 4 vCPUs (AMD EPYC), summing to 1.8 min.", "Its runs, timed or not, include those on the perfect crystal, and the semilocal search for the defect's structures."]}}